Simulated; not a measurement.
{"formula": "K4P2O7", "space_group": "P6_3/mmc", "property": "refractive index and optical absorption", "method": {"name": "r²SCAN by independent particles, moved to HSE06's gap, without excitons, local fields, phonons or spin–orbit coupling", "program": "dft", "known_error": "In our tests on 54 crystals with direct gaps over 1.2 eV, it missed the refractive index measured below the gap by 3% on average, while Abbe numbers were about a quarter too high, and absorption near the edge was often only half the measured."}, "notes": ["The remaining notes are on the crystal's structure and ground state.", "A real form can lie above another if it is made at high pressure or temperature. DFT can also misrank two forms, as r²SCAN puts rutile above anatase, and hcp Co above bcc.", "The gap in r²SCAN is typically 20 to 30% too narrow, by our tests."], "caution": "The crystal's structure or ground state is in some doubt; see the notes after the results.", "structure": {"cell": {"a": 5.917, "c": 14.883}, "sites": [["K", "2a", 0, 0, 0], ["K", "2b", 0, 0, 0.25], ["K", "4f", "1/3", "2/3", 0.5794], ["P", "4f", "1/3", "2/3", 0.1421], ["O", "2c", "1/3", "2/3", 0.25], ["O", "12k", 0.1909, 0.3818, 0.1136]], "relaxed_in": "r²SCAN", "starting_structure": "a calculated one from the Materials Project"}, "values": {"refractive_index_at_long_wavelengths": 1.5, "electronic_permittivity": 2.26, "refractive_index_at_589_nm": 1.51, "birefringence_at_long_wavelengths": 0.002, "birefringence_at_589_nm": 0.002, "abbe_number": 74, "onset_of_direct_absorption_at_1_per_μm_eV": 6.97, "onset_above_band_gap_eV": 1.54, "onset_of_direct_absorption_at_10_per_μm_eV": 8.39, "direct_absorption_at_589_nm_per_μm": 0, "efficiency_of_an_ideal_solar_cell_0.5_μm_thick_by_direct_absorption_percent": 0.0}, "measured": ["Measured on K4P2O7 (phase not stated): refractive index 1.495 (at 589 nm, in the basal plane).", "Measured on K4P2O7 (phase not stated): refractive index 1.502 (at 589 nm, along c)."], "ground_state": {"method": "r²SCAN", "program": "dft", "energy_above_hull_meV_per_atom": 23, "magnetic_order": "none"}, "notes_on_the_results": {"notes": ["Every transition is moved up by 1.01 eV, which makes the least direct gap 5.43 eV, as in HSE06. That is also its band gap.", "The transition across r²SCAN's least direct gap, at Γ, is forbidden or nearly so: its Kane energy 2|p|²/m is under 0.01 eV. The first transition at that point whose mean Kane energy is 1 eV or more lies 1.80 eV higher.", "Direct absorption that is under 1 per μm, but can still matter in a thick piece, begins at the least direct gap of 5.43 eV.", "Some polarisation reaches 1 per μm at 6.92 eV, and at 7.07 eV all of them do, a spread of 0.16 eV. By axis, it is first reached at 6.92 eV across c and 7.07 eV along c.", "Up to 12 eV, the mean ε₂, smoothed, has peaks of 0.51 at 8.5 eV and 3.1 at 10.1 eV.", "The onsets share the error of HSE06's gap. In our tests on crystals other than halides to which it gave 4 to 6 eV, HSE06 missed 14 measured band gaps by 0.4 eV on average, nearly always too narrow, and 28 edges of absorption by as much, either way.", "The remaining notes are on the crystal's structure and ground state.", "The crystal lies 23 meV per atom above another structure of this formula, one built by analogy with a form of K₃LiP₂O₇, in space group C2."]}, "run_times": {"this_property": ["HSE06 single point with band energies (26 atoms, 32 k-points, bands at 2 k-points): 42 s on 16 vCPUs (AMD EPYC).", "r²SCAN single point with independent-particle optics, 2 runs (26 atoms, 50 k-points): 18 s (1 k-point for the optics, 50 empty bands) and 8.2 min (91 empty bands) on 4 vCPUs (AMD EPYC).", "Together these used 45 vCPU-minutes."]}}